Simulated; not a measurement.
{"formula": "Zr6Mn2Au", "space_group": "Immm", "property": "electric field gradients and quadrupole couplings", "method": {"name": "r²SCAN", "program": "dft", "known_error": "These runs use the DFT code's usual PAW data, as the ground state did."}, "notes": ["The gradients are for atoms at rest. Vzz is the tensor's principal value of largest size. A coupling is the size of eQVzz/h, for the isotope's tabulated quadrupole moment Q (Stone, IAEA, INDC(NDS)-0833, 2021). A site's number counts its element's sites in the structure's order.", "Spin–orbit coupling is left out, which can move the gradients at and beside Au. In our tests it moved some heavy elements' by next to nothing, and Bi's in Bi₂Se₃ by over half.", "The gradients are those of the magnetic state, whose order, uneven filling of the orbitals or slight distortion can give a site a gradient or an asymmetry that the structure's symmetry forbids. Where it makes a site's atoms differ, the largest is given. An NQR line leaves out the hyperfine field of that order, which would split it.", "The remaining notes are on the crystal's structure and ground state.", "r²SCAN can give a metal moments that are too large, or that the real one lacks, and can choose the wrong order."], "structure": {"cell": {"a": 8.712, "b": 8.679, "c": 9.789}, "sites": [["Zr", "8l", 0, 0.3014, 0.2387], ["Zr", "8m", 0.2056, 0, 0.1724], ["Zr", "8n", 0.295, 0.3115, 0], ["Mn", "4g", 0, 0.1508, 0], ["Mn", "4i", 0, 0, 0.3696], ["Au", "2b", 0, 0.5, 0.5], ["Au", "2d", 0.5, 0, 0.5]], "relaxed_in": "r²SCAN", "starting_structure": "a calculated one from the Alexandria database"}, "values": {"sites": {"Zr1": {"Vzz_1e21_V_per_m2": 7.44, "asymmetry": 0.44, "isotope": "91Zr", "quadrupole_coupling_size_MHz": 31.7, "highest_NQR_line_MHz": 9.18}, "Zr2": {"Vzz_1e21_V_per_m2": -2.88, "asymmetry": 0.09, "isotope": "91Zr", "quadrupole_coupling_size_MHz": 12.2, "highest_NQR_line_MHz": 3.67}, "Zr3": {"Vzz_1e21_V_per_m2": -7.3, "asymmetry": 0.38, "isotope": "91Zr", "quadrupole_coupling_size_MHz": 31.1, "highest_NQR_line_MHz": 9.07}, "Mn1": {"Vzz_1e21_V_per_m2": 4.11, "asymmetry": 0.45, "isotope": "55Mn", "quadrupole_coupling_size_MHz": 32.8, "highest_NQR_line_MHz": 9.49}, "Mn2": {"Vzz_1e21_V_per_m2": -4.71, "asymmetry": 0.38, "isotope": "55Mn", "quadrupole_coupling_size_MHz": 37.6, "highest_NQR_line_MHz": 11.0}, "Au1": {"Vzz_1e21_V_per_m2": 1.0, "asymmetry": 0.58, "Vzz_axis": "along a", "isotope": "197Au", "quadrupole_coupling_size_MHz": 13.2, "highest_NQR_line_MHz": 6.99}, "Au2": {"Vzz_1e21_V_per_m2": -14.7, "asymmetry": 0.63, "Vzz_axis": "along b (towards a neighbouring Mn)", "isotope": "197Au", "quadrupole_coupling_size_MHz": 195, "highest_NQR_line_MHz": 104}}}, "ground_state": {"method": "r²SCAN", "program": "dft", "energy_above_hull_meV_per_atom": 118, "magnetic_order": "ferromagnetic"}, "notes_on_the_results": {"notes": ["By Löwdin's projections in the DFT code, Au1's d orbitals hold 9.46 electrons, and dxy + dx²−y² − (dxz + dyz)/2 − dz² is 0.00, with z along the axis of Vzz; Au2's d orbitals hold 9.52 electrons, and dxy + dx²−y² − (dxz + dyz)/2 − dz² is +0.02, with z along the axis of Vzz. These counts move charge from anions to cations, so they compare only between sites with like neighbours, and to about 0.03 electron. A positive imbalance makes Vzz more positive, but uneven p orbitals, which aren't counted, often outweigh it.", "The gradient at Au1 and Au2 is less sure than the known error says. Those of linear gold(I) were 11 to 38% too small, and those of square-planar gold(III) up to 1.9 mm/s off, most of all where the measured one is near zero.", "At Zr1, Zr2, Zr3, Mn1 and Mn2, a coarser mesh of k-points may change the gradient by up to a quarter, or by 0.04 × 10²¹ V/m² where it is small."]}, "run_times": {"this_property": ["r²SCAN single point with electric field gradients (18 atoms, 8×8×8 k-mesh, spin-polarised): 1.9 min on 16 vCPUs (Intel Xeon).", "r²SCAN single point with electric field gradients on a coarser k-mesh as a check (18 atoms, 256 k-points, spin-polarised): 2.4 min on 16 vCPUs (Intel Xeon).", "r²SCAN single point (18 atoms, 256 k-points, spin-polarised): 3.7 min on 16 vCPUs (Intel Xeon).", "Together these used 2.1 vCPU-hours."]}}